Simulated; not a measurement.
{"formula": "CH4N8O4", "space_group": "Pc", "property": "refractive index and optical absorption", "method": {"name": "r²SCAN+rVV10 by independent particles, moved to HSE06's gap, without excitons, local fields, phonons or spin–orbit coupling", "program": "dft", "known_error": "In our tests on three crystals of molecules or rare-gas atoms the refractive index was 6 to 9% too high, partly because their relaxed cells are denser than the measured ones."}, "notes": ["Local fields, which are strong in a molecule or a molecular ion, would lower the index most along its bonds, and can halve the birefringence, though they hardly changed a carbonate's.", "The onsets rest on HSE06's gap, which is too narrow in such crystals, and leave out excitons, which lower a real edge and so take back much of that error, or reverse it. In our two tests, that gap lay 0.3 and 0.4 eV above the measured edge of absorption.", "Coordinates of k are in the reciprocal axes of the conventional cell.", "The remaining notes are on the crystal's structure and ground state.", "In a crystal of molecules, the gap in r²SCAN+rVV10 was typically 35 to 45% narrower than by G₀W₀ in our tests."], "values": {"refractive_index_at_long_wavelengths": 1.75, "electronic_permittivity": 3.06, "refractive_index_at_589_nm": 1.79, "refractive_index_at_589_nm_by_polarisation": {"along b": 1.73, "at 14° from a": 1.75, "at 15° from c": 1.89}, "birefringence_at_long_wavelengths": 0.162, "birefringence_at_589_nm": 0.166, "abbe_number": 23, "onset_of_direct_absorption_at_1_per_μm_eV": 4.17, "onset_above_band_gap_eV": 0.06, "onset_of_direct_absorption_at_10_per_μm_eV": 4.45, "direct_absorption_at_589_nm_per_μm": 0, "efficiency_of_an_ideal_solar_cell_0.5_μm_thick_by_direct_absorption_percent": 0.0}, "structure": {"cell": {"a": 4.507, "b": 9.402, "c": 8.915, "beta": 119.33}, "sites": [["C", "2a", 0.0002, 0.2215, 0.0004], ["H", "2a", 0.0944, 0.1989, 0.2624], ["H", "2a", 0.1575, 0.3688, 0.8872], ["H", "2a", 0.3044, 0.3913, 0.1081], ["H", "2a", 0.7535, 0.1334, 0.7462], ["O", "2a", 0.1074, 0.2334, 0.6802], ["O", "2a", 0.2627, 0.1877, 0.491], ["O", "2a", 0.3929, 0.4661, 0.3255], ["O", "2a", 0.7174, 0.4475, 0.601], ["N", "2a", 0.0737, 0.2501, 0.5364], ["N", "2a", 0.168, 0.3346, 0.9976], ["N", "2a", 0.6438, 0.4154, 0.454], ["N", "2a", 0.6733, 0.0299, 0.9266], ["N", "2a", 0.7773, 0.0514, 0.085], ["N", "2a", 0.8077, 0.132, 0.8713], ["N", "2a", 0.8288, 0.3277, 0.4075], ["N", "2a", 0.9798, 0.1678, 0.135]], "relaxed_in": "r²SCAN+rVV10", "starting_structure": "a measured one from the Crystallography Open Database"}, "ground_state": {"method": "r²SCAN+rVV10", "program": "dft", "energy_above_hull_meV_per_atom": 574, "magnetic_order": "none"}, "notes_on_the_results": {"notes": ["Every transition is moved up by 1.03 eV, which makes the least direct gap 4.13 eV, as in HSE06. That is also its band gap, to within 0.02 eV.", "The transition across r²SCAN+rVV10's least direct gap, at a point near k = (0.5, 0.17, 0), is weak: its Kane energy 2|p|²/m is 0.02 eV, as a mean over polarisations. The first transition at that point whose mean Kane energy is 1 eV or more lies 1.71 eV higher.", "Some polarisation reaches 1 per μm at 4.14 eV, and at 4.29 eV all of them do, a spread of 0.15 eV. The first polarisation lies along a and the last perpendicular to the ab plane, 87° apart.", "Up to 11 eV, the mean ε₂, smoothed by 0.1 eV, has 6 peaks, of which the lowest in energy and the most prominent are 2.9 at 5.0 eV, 3.2 at 5.8 eV, 5.5 at 7.3 eV and 1.9 at 9.9 eV."]}, "run_times": {"this_property": ["HSE06 single point with band energies (34 atoms, 20 k-points, bands at 7 k-points): 34 s on 16 vCPUs (Intel Xeon).", "r²SCAN+rVV10 single point with independent-particle optics (34 atoms, 48 k-points, 12-point k-mesh for the optics, 153 bands, k·p interpolation between the k-points): 25 s on 16 vCPUs (Intel Xeon).", "r²SCAN+rVV10 single point with independent-particle optics (34 atoms, 48 k-points, 1 k-point for the optics, 48 empty bands): 37 s on 16 vCPUs (Intel Xeon).", "Together these used 26 vCPU-minutes."]}}